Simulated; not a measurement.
{"formula": "YSc3O6", "space_group": "P2_1/m", "property": "effective masses", "method": {"name": "r²SCAN without spin–orbit coupling or phonons, as the bare bands' conductivity masses, averaged over each edge's carriers at 300 K", "program": "The DFT code and BoltzTraP2 26.3.1", "known_error": "In our tests against HSE06 with spin–orbit coupling, r²SCAN's mean masses were 8% off for the electrons of 12 semiconductors and 13% off for the holes of nine, which were mostly too light."}, "notes": ["A carrier's mass is the harmonic mean over directions.", "The distance to the next band is the least at one k-point, among the states within 0.1 eV of the edge.", "The remaining notes are on the crystal's structure and ground state.", "The gap in r²SCAN is typically 20 to 30% too narrow, by our tests."], "values": {"electron_mass_mₑ": 1.1, "electron_masses_by_direction_mₑ": {"along b": 0.71, "at 33° from the normal to the ab plane": 1.2, "at 33° from a": 1.8}, "electron_density_of_states_mass_mₑ": 1.1, "effective_density_of_conduction_states_at_300_K_per_cm3": 3e+19, "conduction_bottom_at": "Γ", "distance_to_the_next_conduction_band_eV": 0.78, "hole_mass_mₑ": 1.4, "hole_masses_by_direction_mₑ": {"at 32° from c": 0.7, "along b": 2.4, "at 32° from the normal to the bc plane": 4.4}, "hole_density_of_states_mass_mₑ": 1.8, "effective_density_of_valence_states_at_300_K_per_cm3": 6.3e+19, "valence_top_at": "Γ", "distance_to_the_next_valence_band_eV": 0.33}, "structure": {"cell": {"a": 8.65, "b": 3.183, "c": 8.791, "beta": 108.04}, "sites": [["Y", "2e", 0.0567, 0.25, 0.1948], ["Sc", "2e", 0.1676, 0.25, 0.5907], ["Sc", "2e", 0.4519, 0.25, 0.3308], ["Sc", "2e", 0.677, 0.25, 0.0091], ["O", "2e", 0.1179, 0.25, 0.9559], ["O", "2e", 0.3975, 0.25, 0.5584], ["O", "2e", 0.465, 0.25, 0.102], ["O", "2e", 0.722, 0.25, 0.7703], ["O", "2e", 0.7949, 0.25, 0.2573], ["O", "2e", 0.9243, 0.25, 0.5924]], "relaxed_in": "r²SCAN", "starting_structure": "a calculated one from the Alexandria database"}, "ground_state": {"method": "r²SCAN", "program": "dft", "energy_above_hull_meV_per_atom": 42, "magnetic_order": "none"}, "run_times": {"this_property": ["r²SCAN single point with band energies, 5 runs (20 atoms, 48 k-points): from 6 s (bands at 65 k-points) to 39 s (bands at 320 k-points) on 16 vCPUs, summing to 1.8 min.", "BoltzTraP2, band interpolation and Boltzmann transport (20 atoms, 4 bands, 483 irreducible k-points): 3 s on 4 vCPUs (AMD EPYC).", "Together these used 30 vCPU-minutes."]}}